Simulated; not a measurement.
{"formula": "Zr2TaAl2", "space_group": "P4/mbm", "property": "plasma frequency and Fermi velocity", "method": {"name": "r²SCAN", "program": "The DFT code and BoltzTraP2 26.3.1", "known_error": "In our tests on 28 metals, its plasma frequencies missed the measured ones by 13% in the median and were mostly too high, most of all in the magnets Fe and FeSn, at 1.7 and 2.6 times the measured."}, "notes": ["BoltzTraP2 interpolated the bands from 150 irreducible k-points. The sums over the Fermi surface are at 300 K, without spin–orbit coupling. The plasma frequency is Drude's, unscreened. All electrons are taken to have one mean free path λ, which isn't calculated. Correlations that make electrons heavier are left out.", "These are the figures of the magnetic order that is given, and can change much with that order.", "The remaining notes are on the crystal's structure and ground state.", "The magnetic orders were compared without spin–orbit coupling, which is strong on Ta, and can change which is lowest."], "caution": "The crystal's structure or ground state is in some doubt; see the notes after the results.", "structure": {"cell": {"a": 7.228, "c": 3.707}, "sites": [["Zr", "4g", 0.1761, 0.6761, 0], ["Ta", "2b", 0, 0, 0.5], ["Al", "4h", 0.3746, 0.8746, 0.5]], "relaxed_in": "r²SCAN", "starting_structure": "a calculated one from the Alexandria database"}, "values": {"plasma_frequency_eV": 2.61, "rms_fermi_velocity_1e5_m_per_s": 2.63, "resistivity_times_mean_free_path_1e-16_ohm_m2": 20.4, "lowest_plasma_frequency_eV": 2.48, "highest_plasma_frequency_eV": 2.86, "resistivity_times_mean_free_path_along_best_axis_1e-16_ohm_m2": 17.8, "resistivity_times_mean_free_path_along_worst_axis_1e-16_ohm_m2": 22.0}, "ground_state": {"method": "r²SCAN", "program": "dft", "energy_above_hull_meV_per_atom": 116, "magnetic_order": "antiferromagnetic"}, "notes_on_the_results": {"notes": ["The plasma frequency is 2.48 eV in the ab plane and 2.86 along c, with a root mean square of 2.61. On their own k-mesh, these sums have 0.73 states per eV and atom at the Fermi level.", "The resistivity times λ is 22.0 × 10⁻¹⁶ Ω m² in the ab plane and 17.8 along c, with a harmonic mean of 20.4.", "The remaining notes are on the crystal's structure and ground state.", "DFT often gives a metal weak moments that the real one lacks, so this one's may not be real."]}, "run_times": {"this_property": ["r²SCAN single point with band energies, 5 runs (20 atoms, 250 k-points, spin-polarised): from 23 s (bands at 30 k-points) to 75 s (bands at 320 k-points) on 16 vCPUs (AMD EPYC), summing to 4.0 min.", "BoltzTraP2, band interpolation and Boltzmann transport, 3 runs (20 atoms, 30 bands): from 5 s (30 irreducible k-points) to 7 s (150 irreducible k-points) on 4 vCPUs (Intel Xeon), summing to 17 s.", "Together these used 65 vCPU-minutes."]}}